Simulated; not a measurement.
{"formula": "Sc3Zr3TaN8", "space_group": "R-3m", "property": "plasma frequency and Fermi velocity", "method": {"name": "r²SCAN", "program": "The DFT code and BoltzTraP2 26.3.1", "known_error": "In our tests on 28 metals, its plasma frequencies missed the measured ones by 13% in the median and were mostly too high, most of all in the magnets Fe and FeSn, at 1.7 and 2.6 times the measured."}, "notes": ["BoltzTraP2 interpolated the bands from 344 irreducible k-points. The sums over the Fermi surface are at 300 K, without spin–orbit coupling. The plasma frequency is Drude's, unscreened. All electrons are taken to have one mean free path λ, which isn't calculated. Correlations that make electrons heavier are left out."], "values": {"plasma_frequency_eV": 4.66, "rms_fermi_velocity_1e5_m_per_s": 8.12, "resistivity_times_mean_free_path_1e-16_ohm_m2": 18.4, "lowest_plasma_frequency_eV": 4.64, "highest_plasma_frequency_eV": 4.66, "resistivity_times_mean_free_path_along_best_axis_1e-16_ohm_m2": 18.1, "resistivity_times_mean_free_path_along_worst_axis_1e-16_ohm_m2": 18.6}, "structure": {"cell": {"a": 6.381, "c": 15.607}, "sites": [["Sc", "9d", 0.5, 0, 0.5], ["Zr", "9e", 0.5, 0, 0], ["Ta", "3a", 0, 0, 0], ["N", "6c", 0, 0, 0.2497], ["N", "18h", 0.1563, 0.8437, 0.077]], "relaxed_in": "r²SCAN", "starting_structure": "a calculated one from the Alexandria database"}, "ground_state": {"method": "r²SCAN", "program": "dft", "energy_above_hull_meV_per_atom": 34, "magnetic_order": "none"}, "notes_on_the_results": {"notes": ["The plasma frequency is 4.66 eV in the ab plane and 4.64 along c, with a root mean square of 4.66. On their own k-mesh, these sums have 0.15 states per eV and atom at the Fermi level.", "The resistivity times λ is 18.6 × 10⁻¹⁶ Ω m² in the ab plane and 18.1 along c, with a harmonic mean of 18.4."]}, "run_times": {"this_property": ["r²SCAN single point with band energies (15 atoms, 6×6×6 k-mesh, bands at 49 k-points): 14 s on 4 vCPUs (AMD EPYC).", "r²SCAN single point with band energies, 4 runs (15 atoms, 6×6×6 k-mesh): from 12 s (bands at 146 k-points) to 21 s (bands at 320 k-points) on 16 vCPUs (AMD EPYC), summing to 64 s.", "BoltzTraP2, band interpolation and Boltzmann transport, 3 runs (15 atoms, 3 bands): from 6 s (146 irreducible k-points) to 7 s (344 irreducible k-points) on 4 vCPUs (AMD EPYC), summing to 20 s.", "Together these used 19 vCPU-minutes."]}}